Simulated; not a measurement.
{"material": "amorphous SiO₂/largely crystalline HfO₂ with an oxide layer of 75% Zr and 25% Na", "family": "dipole layers between amorphous silica and largely crystalline hafnia", "design": {"dopant": "Zr", "codopant": "Na", "share": 25}, "added_cations_1e14_per_cm2": {"Na": 1.81, "Zr": 5.44}, "method": "Learned potentials made this structure. NEP89 quenched the two films, and PET-MAD relaxed them, and then, with every mass set to 25 u, melted the middle of the stack at 5000 K, held it at 3200 K for 4.5 ps, cooled it to 1400 K in 9 ps and then to 100 K, and relaxed it. r²SCAN at 500 eV (PAW, Γ point, dipole correction) then relaxed it for up to 12 steps, towards 0.12 eV/Å. Atoms tagged 0 stayed where the potentials put them, and those tagged 2 moved as one body. The undoped stacks' and crystalline oxides' values were calculated beforehand in the DFT code, with the same PAW files. A threshold shift is the vacuum step of a blank, which is the same stack with a layer of HfO₂, less this stack's.", "check_against_measurements": "This method missed its check: for six elements, differences between mean shifts were 0.32 V off, where 0.25 was allowed and predicting no change gives 0.44. That supports a large change's direction, and not its size. The other quantities are unchecked. No measured shift was compared for Na. No measured shift was compared for Zr.", "limits": "There is no silicon channel, gate metal or fixed charge, and the layer was put at the interface by hand. The potentials have no explicit long-range electrostatics. PET-MAD's energies favour large dipoles more than r²SCAN's do, so it probably exaggerates differences between layers. The slab's free faces can set its gap. The melt's height is fixed by an assumed volume for each oxide, which the added thickness mostly repeats.", "note": "This is one small glass. Its step scatters from glass to glass by 0.6 to 1.2 V, depending on the layer, so only the mean of many is a prediction. A state's shares are as the DFT code divides it among the atoms, and another division would give other shares.", "zero_of_the_shifts": "The blank only adds HfO₂ to HfO₂, which should shift nothing, yet its vacuum step lies 0.26 ± 0.05 V from that of the stack with no layer, for an unknown cause. So the zero of these shifts is unsure by about that much, and those from the blank were mostly more negative than the measured ones.", "threshold_shift_of_all_cells_V": {"mean": -0.462, "standard_error": 0.076, "cells": 128, "mean_from_the_stack_with_no_layer": -0.198}, "r2SCAN": {"vacuum_step_hafnia_less_silica_eV": -0.819, "slab_gap_eV": 4.547, "highest_filled_state_shares": {"O": 0.95, "Si": 0.0, "Hf": 0.05, "Zr": 0.0, "Na": 0.0}, "lowest_empty_state_shares": {"O": 0.39, "Si": 0.01, "Hf": 0.27, "Zr": 0.33, "Na": 0.0}, "threshold_shift_V": -0.674, "largest_force_left_eV_per_angstrom": 0.089, "dopants": {"Na": {"effective_coordination_number": 4.77, "oxygen_bond_angstrom": 2.378, "share_of_its_oxygens_on_Si": 0.22, "share_of_its_oxygens_on_Hf": 0.89}, "Zr": {"effective_coordination_number": 4.59, "oxygen_bond_angstrom": 2.037, "share_of_its_oxygens_on_Si": 0.21, "share_of_its_oxygens_on_Hf": 0.62}}, "Si_O_Si_bridges": 45, "oxygens_on_one_Si": 6, "O_O_bonds": 0}, "HSE06_on_that_structure": {"vacuum_step_hafnia_less_silica_eV": -0.871, "slab_gap_eV": 5.642}, "structure_from_the_learned_potentials": {"cell_angstrom": [10.5, 10.5, 29.0], "elements": "O Si Si O O Si Si O O Si O O Si O O O O O Si O O O O O O O O O Si O O Si O O O Si Si O O O Si O O O Si O O Si O O Si Si Si O Si O O O O Si O O Si Si Si O Si Si O O O O Hf Hf O Hf Hf O O O Hf Hf O O O O O O O O O O Hf O O O Hf Hf Hf O O O O O O Hf O Hf O O O O O O O O O Hf Hf Hf O O O Hf O O O Hf O O Hf Hf Hf O O Hf O O Hf O O Hf O Hf O O O O O O O Zr Na O O O Zr O Na O Zr Zr O Zr Zr", "tags": "100010111110100100110000101010101110111100001000010111000110101000100110121112112212122212122221121221112221121211222221211111121211212222111122111111111111111111111", "positions_angstrom": [[0.028, 0.107, 10.024], [2.773, 7.508, 6.135], [5.548, 6.995, 6.939], [3.584, 1.217, 7.88], [2.703, 1.837, 10.124], [3.217, 6.475, 8.645], [10.399, 4.893, 10.602], [2.943, 3.068, 12.341], [4.445, 10.373, 10.399], [4.84, 10.028, 11.996], [8.305, 2.47, 9.388], [2.497, 7.604, 7.734], [2.611, 1.578, 13.091], [8.548, 8.969, 5.977], [0.393, 4.509, 6.713], [9.831, 9.496, 12.372], [6.854, 7.806, 7.451], [10.115, 5.268, 9.076], [4.044, 1.183, 9.474], [4.471, 8.468, 12.312], [9.142, 8.653, 8.547], [6.147, 5.694, 6.177], [2.276, 0.732, 5.747], [8.913, 0.657, 7.514], [1.118, 3.818, 10.617], [10.33, 0.14, 5.37], [1.326, 0.822, 12.411], [8.212, 4.478, 7.421], [10.483, 0.292, 11.649], [4.796, 1.503, 5.597], [9.041, 4.399, 11.298], [2.027, 4.667, 6.667], [2.846, 6.744, 10.195], [9.342, 1.444, 11.813], [5.292, 2.182, 9.808], [0.05, 9.358, 8.967], [5.342, 3.8, 9.617], [3.9, 0.548, 12.947], [6.39, 10.127, 12.515], [2.832, 0.022, 16.482], [6.69, 4.342, 6.878], [7.545, 0.778, 5.253], [4.416, 7.71, 5.982], [2.776, 3.269, 6.257], [8.07, 1.714, 10.862], [5.593, 3.934, 8.02], [2.401, 5.958, 5.699], [9.656, 5.201, 7.529], [9.346, 6.672, 6.918], [7.16, 2.64, 11.819], [8.824, 0.057, 5.982], [2.636, 3.324, 10.747], [1.53, 7.328, 10.976], [0.837, 8.282, 9.89], [1.202, 10.078, 6.075], [2.55, 5.073, 8.155], [4.798, 6.534, 8.299], [0.461, 6.179, 11.398], [3.861, 4.236, 10.174], [6.364, 1.635, 6.01], [6.453, 4.643, 10.43], [6.475, 1.238, 7.593], [7.448, 4.253, 11.676], [3.366, 1.736, 6.364], [7.773, 1.135, 8.576], [0.888, 9.844, 7.665], [3.368, 7.711, 13.269], [8.456, 7.984, 7.243], [6.737, 3.186, 5.765], [1.986, 7.959, 12.402], [7.54, 0.358, 10.021], [1.851, 8.677, 5.481], [4.517, 3.063, 19.628], [4.502, 2.171, 23.321], [2.637, 2.111, 19.876], [7.99, 3.202, 19.648], [0.978, 8.375, 19.567], [2.751, 1.022, 23.745], [8.661, 9.808, 15.162], [8.039, 9.666, 17.991], [2.749, 10.088, 22.217], [6.254, 10.086, 22.216], [6.546, 5.647, 16.157], [4.502, 3.424, 21.739], [2.695, 7.265, 19.732], [6.254, 8.714, 23.686], [9.752, 8.713, 23.697], [8.013, 8.676, 21.734], [1.017, 7.076, 17.86], [2.749, 6.275, 23.746], [6.298, 9.783, 20.066], [4.502, 0.699, 21.93], [9.749, 4.833, 22.222], [8.001, 5.951, 21.926], [6.253, 1.022, 23.744], [2.748, 9.775, 19.965], [7.957, 8.398, 19.661], [4.501, 7.421, 23.318], [2.557, 5.773, 18.145], [0.993, 8.675, 21.734], [8.004, 3.426, 21.737], [9.649, 9.832, 20.098], [6.219, 7.236, 19.86], [7.963, 3.442, 15.323], [1.001, 0.702, 21.928], [2.748, 4.834, 22.224], [4.5, 5.948, 21.931], [0.917, 3.206, 19.602], [6.244, 4.564, 20.092], [6.253, 3.463, 23.692], [0.828, 1.757, 18.08], [8.004, 0.702, 21.926], [9.68, 2.027, 19.93], [9.739, 7.275, 19.705], [1.0, 3.424, 21.742], [2.747, 8.714, 23.686], [6.251, 6.273, 23.744], [8.004, 2.169, 23.319], [6.251, 4.835, 22.221], [4.587, 9.886, 15.907], [4.502, 8.674, 21.734], [4.472, 6.652, 18.048], [4.804, 9.44, 17.932], [6.254, 0.548, 18.456], [7.97, 7.516, 14.141], [6.292, 1.996, 19.937], [9.736, 4.58, 20.087], [8.003, 7.421, 23.317], [0.831, 4.539, 18.079], [9.747, 3.461, 23.695], [9.664, 0.6, 18.499], [4.479, 8.246, 19.57], [0.998, 7.422, 23.318], [2.883, 4.573, 19.804], [9.748, 6.27, 23.746], [9.752, 10.083, 22.219], [9.751, 1.018, 23.747], [0.999, 5.95, 21.93], [6.299, 5.718, 18.337], [8.078, 4.531, 18.124], [2.907, 5.088, 16.224], [9.732, 5.846, 18.185], [2.751, 3.464, 23.697], [1.0, 2.168, 23.324], [9.305, 6.362, 16.145], [3.532, 6.107, 13.579], [2.436, 2.265, 14.532], [5.893, 0.942, 16.241], [3.428, 8.499, 14.714], [5.018, 3.551, 14.826], [7.928, 1.762, 18.026], [3.25, 4.213, 14.51], [1.332, 8.874, 15.948], [6.077, 8.513, 15.808], [5.312, 3.884, 17.845], [4.431, 1.463, 18.348], [7.953, 8.21, 16.2], [7.868, 7.114, 18.041], [4.653, 6.696, 15.672], [0.74, 9.741, 18.098], [8.107, 9.313, 13.356], [6.293, 2.996, 16.208], [7.208, 5.08, 12.998], [7.974, 5.374, 14.856], [2.524, 0.603, 18.378]]}, "structure_after_r2SCAN": {"cell_angstrom": [10.5, 10.5, 29.0], "elements": "O Si Si O O Si Si O O Si O O Si O O O O O Si O O O O O O O O O Si O O Si O O O Si Si O O O Si O O O Si O O Si O O Si Si Si O Si O O O O Si O O Si Si Si O Si Si O O O O Hf Hf O Hf Hf O O O Hf Hf O O O O O O O O O O Hf O O O Hf Hf Hf O O O O O O Hf O Hf O O O O O O O O O Hf Hf Hf O O O Hf O O O Hf O O Hf Hf Hf O O Hf O O Hf O O Hf O Hf O O O O O O O Zr Na O O O Zr O Na O Zr Zr O Zr Zr", "tags": "100010111110100100110000101010101110111100001000010111000110101000100110121112112212122212122221121221112221121211222221211111121211212222111122111111111111111111111", "positions_angstrom": [[-0.014, 0.083, 10.036], [2.773, 7.508, 6.135], [5.548, 6.995, 6.939], [3.584, 1.217, 7.88], [2.605, 1.934, 10.011], [3.217, 6.475, 8.645], [10.368, 4.917, 10.61], [2.95, 3.039, 12.282], [4.252, 10.454, 10.479], [4.695, 10.134, 12.055], [8.311, 2.446, 9.413], [2.497, 7.604, 7.734], [2.455, 1.652, 13.095], [8.548, 8.969, 5.977], [0.393, 4.509, 6.713], [9.804, 9.43, 12.382], [6.854, 7.806, 7.451], [10.115, 5.268, 9.076], [3.961, 1.228, 9.479], [4.372, 8.578, 12.392], [9.142, 8.653, 8.547], [6.147, 5.694, 6.177], [2.276, 0.732, 5.747], [8.913, 0.657, 7.514], [1.1, 3.875, 10.665], [10.33, 0.14, 5.37], [1.236, 0.866, 12.351], [8.212, 4.478, 7.421], [10.403, 0.243, 11.66], [4.796, 1.503, 5.597], [9.027, 4.395, 11.308], [2.027, 4.667, 6.667], [2.827, 6.733, 10.192], [9.177, 1.313, 11.871], [5.231, 2.196, 9.817], [0.05, 9.358, 8.967], [5.314, 3.81, 9.601], [3.743, 0.581, 13.116], [6.247, 10.349, 12.454], [2.288, 0.203, 16.204], [6.69, 4.342, 6.878], [7.545, 0.778, 5.253], [4.416, 7.71, 5.982], [2.776, 3.269, 6.257], [7.968, 1.698, 10.874], [5.593, 3.934, 8.02], [2.401, 5.958, 5.699], [9.656, 5.201, 7.529], [9.346, 6.672, 6.918], [7.104, 2.699, 11.796], [8.824, 0.057, 5.982], [2.614, 3.372, 10.721], [1.487, 7.337, 10.906], [0.825, 8.229, 9.777], [1.202, 10.078, 6.075], [2.55, 5.073, 8.155], [4.798, 6.534, 8.299], [0.419, 6.218, 11.384], [3.856, 4.281, 10.176], [6.364, 1.635, 6.01], [6.484, 4.653, 10.304], [6.475, 1.238, 7.593], [7.415, 4.301, 11.593], [3.366, 1.736, 6.364], [7.773, 1.135, 8.576], [0.888, 9.844, 7.665], [3.149, 7.832, 13.199], [8.456, 7.984, 7.243], [6.737, 3.186, 5.765], [1.867, 8.142, 12.239], [7.46, 0.352, 9.999], [1.851, 8.677, 5.481], [3.91, 3.223, 19.373], [3.889, 2.346, 23.059], [2.004, 2.284, 19.589], [7.378, 3.369, 19.404], [0.395, 8.565, 19.317], [2.138, 1.197, 23.483], [8.41, 9.931, 15.08], [7.435, 9.844, 17.753], [2.135, 10.263, 21.956], [5.641, 10.261, 21.954], [6.046, 5.851, 15.941], [3.888, 3.598, 21.477], [2.107, 7.449, 19.504], [5.64, 8.889, 23.424], [9.138, 8.888, 23.435], [7.399, 8.85, 21.472], [0.431, 7.25, 17.644], [2.136, 6.45, 23.484], [5.678, 9.941, 19.818], [3.888, 0.874, 21.668], [9.136, 5.008, 21.96], [7.388, 6.126, 21.664], [5.639, 1.196, 23.482], [2.138, 9.961, 19.684], [7.362, 8.574, 19.425], [3.888, 7.596, 23.056], [1.976, 5.956, 17.945], [0.38, 8.85, 21.472], [7.39, 3.6, 21.475], [9.049, 10.019, 19.828], [5.632, 7.41, 19.635], [7.612, 3.639, 15.147], [0.387, 0.877, 21.667], [2.135, 5.009, 21.962], [3.887, 6.123, 21.669], [0.299, 3.357, 19.334], [5.662, 4.739, 19.852], [5.64, 3.638, 23.43], [0.202, 1.945, 17.779], [7.39, 0.877, 21.664], [9.067, 2.187, 19.647], [9.153, 7.46, 19.484], [0.387, 3.599, 21.48], [2.134, 8.889, 23.424], [5.638, 6.448, 23.483], [7.39, 2.344, 23.058], [5.638, 5.01, 21.959], [4.075, 10.116, 15.646], [3.889, 8.848, 21.472], [3.898, 6.838, 17.842], [4.245, 9.6, 17.662], [5.633, 0.715, 18.218], [7.559, 7.735, 13.954], [5.689, 2.16, 19.693], [9.109, 4.75, 19.818], [7.39, 7.596, 23.055], [0.258, 4.719, 17.847], [9.134, 3.636, 23.434], [9.061, 0.765, 18.212], [3.896, 8.433, 19.322], [0.385, 7.597, 23.056], [2.302, 4.748, 19.577], [9.135, 6.444, 23.484], [9.138, 10.258, 21.958], [9.138, 1.193, 23.485], [0.386, 6.125, 21.668], [5.709, 5.9, 18.126], [7.468, 4.664, 17.848], [2.455, 5.244, 16.07], [9.161, 6.024, 17.987], [2.138, 3.639, 23.435], [0.387, 2.343, 23.062], [8.812, 6.566, 15.969], [3.288, 6.231, 13.462], [2.108, 2.424, 14.449], [5.369, 1.156, 16.068], [2.978, 8.61, 14.615], [4.708, 3.695, 14.714], [7.303, 1.962, 17.747], [2.956, 4.35, 14.416], [0.742, 9.052, 15.658], [5.613, 8.775, 15.551], [4.757, 4.046, 17.63], [3.814, 1.615, 18.126], [7.438, 8.392, 16.02], [7.296, 7.27, 17.832], [4.17, 6.923, 15.595], [0.141, 9.92, 17.828], [7.963, 9.481, 13.234], [5.994, 3.172, 16.135], [7.053, 5.25, 12.789], [7.535, 5.557, 14.711], [1.899, 0.784, 18.077]]}, "run_times": ["melt and quench of 2 cells with the learned potential PET-MAD, 64 runs (165 atoms): 2,110 to 6,546 s each on 4 vCPUs (AMD EPYC, Intel Xeon).", "r²SCAN relaxation, 128 runs (165 atoms): 109 to 1,124 s each on 16 vCPUs (AMD EPYC, Intel Xeon).", "HSE06 single point, 4 runs (165 atoms): 453 to 757 s each on 16 vCPUs (AMD EPYC)."]}